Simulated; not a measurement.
{"formula": "Pd3Cu", "space_group": "I4/mmm", "property": "orbital make-up of the electronic states", "method": {"name": "r²SCAN, with Löwdin's projections of the states", "program": "our DFT code", "known_error": "In our tests on 61 crystals, our DFT code and VASP agreed within 0.05 eV on a centre and 1 point on a share nine times in ten, but another choice of orbitals often changes a share by 10 to 60% of itself, and typically moves a centre by 0.1 eV, or by 0.3 for an early metal's d and 0.7 for a metal's p."}, "notes": ["Our DFT code projects the states on free atoms' orbitals, made orthogonal by Löwdin's method, and our own script averages over energy, so counts and shares are approximate.", "A shell's centre is the mean energy of the middle 80% of its filled states, over all its element's atoms, and its marks are the means around their 10% and 90% points. Its count includes its share of the bonds, so a formally empty shell has one too.", "Energies are from the Fermi level, and states are counted down to −12 eV. A shell may have gaps between its marks, so its centre is a mean and needn't be a level. Weight in a distant band can pull a mark far out, and the centre too.", "Densities of states are of both spins, and are converged to about 5%, except beside narrow peaks and in dips. Those at the Fermi level are averaged over about 0.1 eV, so beside a steep edge they take in its tail.", "The rest of the states lies in shells that aren't named, such as most elements' outer s, or in no orbital, as between the atoms. Most metals' empty p shells aren't projected on, so their neighbours' counts and shares take in part of that weight."], "caution": "The crystal's structure or ground state is in some doubt; see the notes after the results.", "values": {"filled_shells": {"Pd 4d": {"electrons_per_atom": 9.3, "centre_eV": -2.62, "lower_mark_eV": -4.6, "upper_mark_eV": -0.5}, "Cu 3d": {"electrons_per_atom": 9.8, "centre_eV": -1.96, "lower_mark_eV": -3.6, "upper_mark_eV": -0.7}}, "states_at_the_fermi_level_per_eV_per_atom": 1.06, "mean_states_per_eV_per_atom_in_ranges_from_the_fermi_level": {"−1.5 to 0 eV": 1.92, "−0.3 to 0 eV": 1.43, "0 to 0.3 eV": 0.74, "0 to 1.5 eV": 0.38}, "shares_at_the_fermi_level_percent": {"Pd 4d": 88, "Cu 3d": 6, "the rest": 6}, "states_at_the_fermi_level_per_eV_per_atom_of_its_element": {"Pd 4d": 1.24, "Cu 3d": 0.26}}, "structure": {"cell": {"a": 3.825, "c": 7.746}, "sites": [["Pd", "2a", 0, 0, 0], ["Pd", "4d", 0, 0.5, 0.25], ["Cu", "2b", 0, 0, 0.5]], "relaxed_in": "r²SCAN", "starting_structure": "a calculated one from the Materials Project"}, "ground_state": {"method": "r²SCAN", "program": "our DFT code", "energy_above_hull_meV_per_atom": 6, "magnetic_order": "ferromagnetic", "kind_of_order_is_decided_in_this_method": false}, "notes_on_the_results": {"notes": ["Within 1.5 eV of the Fermi level the density of states, per eV and atom and averaged over about 0.1 eV, is highest (2.21) at −1.35 eV. Within 1.5 eV of the Fermi level it is lowest (0.25) at +0.95 eV.", "The remaining notes are on the crystal's structure and ground state.", "Another structure of this formula, one built by analogy with a form of Pd₃Au, in space group Pm-3m, lies 6 meV per atom below the crystal.", "The magnetic order is undecided, since the lowest states are too close to rank with confidence. DFT often gives a metal weak moments that the real one lacks, so this one's may not be real."]}, "run_times": {"this_property": ["Our DFT code, r²SCAN single point with density of states (4 atoms, 10×10×10 k-mesh, 19×19×19 k-mesh for the density of states, spin-polarised): 18 s on 16 vCPUs (AMD EPYC)."]}}